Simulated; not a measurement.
{"formula": "NaBr", "space_group": "Fm-3m", "property": "the band gap in the modified Becke–Johnson potential, a semilocal stand-in for a hybrid", "method": {"name": "the mBJ potential, starting from the crystal as relaxed in r²SCAN+rVV10", "program": "VASP 6.6.1", "run_in": "mBJ", "in_general": "Tran and Blaha's potential (2009) is made for gaps. It is self-consistent on the ground state's structure and magnetic order, without spin–orbit coupling. In our tests against measured gaps, it erred by 0.2 eV without bias for 29 common s–p semiconductors, where r²SCAN was 0.55 too low. mBJ averaged 0.7 too low for wide-gap insulators, 0.4 for empty d shells and 1.3 for copper(I). Open d shells can be far off. VASP gives the potential and its levels, and our own scripts find the band edges.", "caveats": ["The authors of mBJ fitted its two parameters to the measured band gaps of 23 solids, and this crystal may have been among them."]}, "structure": {"cell": {"a": 5.897}, "sites": [["Na", "4a", 0, 0, 0], ["Br", "4b", 0.5, 0.5, 0.5]], "relaxed_in": "r²SCAN+rVV10", "starting_structure": "a measured one from the Crystallography Open Database"}, "values": {"band_gap_in_mBJ_in_eV": 7.01, "excess_of_the_least_direct_gap_over_the_band_gap_in_mBJ_in_eV": 0}, "notes_on_the_results": {"notes": ["Band gap in mBJ, by VASP, on the structure that r²SCAN+rVV10 gave: 7.01 eV, direct, at Γ.", "The potential's strength c, which follows from the cell's mean of |∇ρ|/ρ, is 1.36. Becke and Johnson's own potential has c = 1.", "Band gap in r²SCAN+rVV10 itself, by our DFT code in the ground state: 4.99 eV, direct, at Γ."]}, "run_times": {"this_calculation": ["VASP, mBJ ground state and band-edge search (2 atoms, 6×6×6 k-mesh): 1.9 min on 16 vCPUs (Intel Xeon)."]}}